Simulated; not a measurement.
{"formula": "Ba3Cr2MoO9", "space_group": "P6_3/mmc", "property": "surface energy and band edges", "of": {"face": "(1 0 -1 0)", "termination": "2 O, with Ba2Cr2O2 at 0.76 Å beneath it as cut"}, "method": {"name": "r²SCAN+U (U = 1 eV on Cr and 2.7 eV on Mo) on a slab, with HSE06 for the band edges that are marked so", "program": "dft", "known_error": "Magnets with a gap are untested, and on ten faces of other crystals ionisation energies were on average 0.8 eV too low in r²SCAN and 0.4 eV off in HSE06, and up to 1.7 and 1.1 too low. No slab in those tests had a U."}, "notes": ["The slab was started in the crystal's magnetic order, and no other was tried at the face.", "The band edges are the crystal's own, and leave out the face's states in the gap.", "The moments are sizes, for each element's outermost atoms, however deep those lie. Each is within a sphere whose radius is about 0.4 of its atom's shortest bond, so a change in that bond at the face changes the value by that alone.", "The cut parts a slightly buckled plane of atoms, and a face that ends in the whole plane can have very different values.", "The cut breaks 30.1 Ba–O (2.76 to 3.03 Å) and 5.0 Cr–O (2.05 Å) bonds per nm², for the two new faces together.", "With a U, the d or f electrons at a face may have several states, and no other was sought.", "The slab is bare and stoichiometric. A learned potential (PET-OMat) chose its cut and starting positions, from which r²SCAN+U relaxed it, with its middle held. A reconstruction may have been missed.", "The remaining notes are on the crystal's structure and ground state.", "In our tests on oxides, the gap in r²SCAN with a U missed measured ones by 0.5 eV on average, and was about as often too wide as too narrow.", "r²SCAN+U can choose the wrong magnetic order, or give one to a crystal that really has none."], "structure": {"cell": {"a": 5.702, "c": 13.992}, "sites": [["Ba", "2b", 0, 0, 0.25], ["Ba", "4f", "1/3", "2/3", 0.1007], ["Cr", "4f", "1/3", "2/3", 0.6597], ["Mo", "2a", 0, 0, 0], ["O", "6h", 0.5162, 0.0324, 0.25], ["O", "12k", 0.1608, 0.3216, 0.5783]], "relaxed_in": "r²SCAN+U (U = 1 eV on Cr and 2.7 eV on Mo)", "starting_structure": "a calculated one from the Materials Project", "slab": {"atoms": 180, "thickness_A": 29.6, "surface_cell": {"a": 5.7, "b": 13.99, "gamma": 90.0}}}, "values": {"surface_energy_J_per_m2": 1.26, "ionisation_energy_eV": 4.29, "electron_affinity_eV": 2.73, "ionisation_energy_hse06_eV": 5.17, "electron_affinity_hse06_eV": 2.69, "gap_at_face_eV": 1.14, "filled_surface_states_above_valence_top_eV": 0.42, "tensile_surface_stress_averaged_over_directions_N_per_m": 0.0, "outer_atoms_move_out_from_slab_middle_A": {"O": -0.1}, "moment_within_spheres_of_topmost_atoms_μB": {"Cr": 2.19}, "their_moment_within_spheres_in_the_crystal_μB": {"Cr": 2.3}}, "ground_state": {"method": "r²SCAN+U", "program": "dft", "energy_above_hull_meV_per_atom": 0, "magnetic_order": "antiferromagnetic"}, "run_times": {"this_property": ["The learned potential PET-OMat, first guess at the structure, which DFT may not use (60 atoms): 8 s on 4 vCPUs (Intel Xeon).", "The learned potential PET-OMat, screening and relaxations of candidate slabs, 6 runs: from 7 s (at most 96 atoms) to 10 min (at most 200 atoms, 8 faces) on 16 vCPUs, summing to 16 min.", "r²SCAN+U relaxation in a fixed cell, 8 runs (spin-polarised, cell with vacuum): from 4.5 min (120 atoms, 3 k-points, 8 steps) to 6.3 min (180 atoms, 6 k-points, 5 steps) on 16 vCPUs (Intel Xeon), summing to 41 min.", "r²SCAN+U single point, 15 runs (spin-polarised): from 24 s (60 atoms, 24 k-points) to 13 min (180 atoms, 8 k-points, cell with vacuum) on 16 vCPUs (Intel Xeon), summing to 63 min.", "r²SCAN+U single point with band energies, 5 runs (spin-polarised): from 44 s (60 atoms, 18 k-points, bands at 1 k-point) to 34 min (180 atoms, 8 k-points, bands at 18 k-points, cell with vacuum) on 16 vCPUs, summing to 76 min.", "HSE06 single point with band energies (60 atoms, 8 k-points, bands at 4 k-points, spin-polarised): 2.5 min on 32 vCPUs (Intel Xeon).", "HSE06 single point, 4 runs (120 atoms, spin-polarised, cell with vacuum): from 7.8 min (2 k-points) to 21 min (3 k-points) on 16 vCPUs (Intel Xeon), summing to 55 min.", "Together these used 68 vCPU-hours.", "These runs were for 4 cuts of its faces together."]}}